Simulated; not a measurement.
{"title": "HBr turning OH into H₂O, on bare MgO(100) (after 1 HBr)", "sort": "an anion's removal by an acid", "process": "chemical etching, by neutral molecules or atoms in a vacuum, with no ions, light or solvent", "equation": "*Mg + *OH + HBr(g) → *Mg–Br + H₂O(g)", "notation": "A star marks an atom that is bound to the rest of the solid, a dot a dangling bond, and (g) one molecule or atom in the gas. A cation is written with every halogen that touches it, shared ones included, and without its other anions, so that isn't its valence.", "surface": "bare MgO(100). The surface had already been through *Mg + *O + HBr(g) → *Mg–Br + *O–H. Each earlier step gave the lowest such product that a search found, whatever its barrier.", "molecules": ["HBr, hydrogen bromide"], "series": [{"series": "A molecule parts over two of the surface's atoms (the etchant: HBr; the proton's relay: none; the earlier steps: 1 × HBr on one anion; the atoms to which its halves are drawn: a cation and OH)", "what_changes": "the surface and its site", "here": "bare MgO(100); Mg and OH"}, {"series": "A molecule parts over two of the surface's atoms (the etchant: HX; the proton's relay: none; the surface: bare MgO(100); the earlier steps: 1 × HX on one O; the atoms to which its halves are drawn: Mg and OH)", "what_changes": "the halogen X", "here": "Br"}], "method": {"slab": "The slab was cut from the bulk crystal, with 3 planes, of which the lowest is held. Its back is bare and relaxed. For this record DFT relaxed all but the 32 held atoms of the slab's 98 (Mg₄₈HO₄₈Br), in a periodic cell of 11.87 by 11.87 Å at 90° (1.41 nm²) that is 22.5 Å high. The cell's sides and the held atoms' places were set beforehand, with our DFT code, another plane-wave PAW code.", "dft": "Plane-wave PAW DFT in VASP 6.6.1, with a cutoff of 500 eV, the Γ point alone, Gaussian smearing of 0.01 eV and a dipole correction. Each gas is one molecule in a box, at the same cutoff. The PAW datasets are VASP's Br_GW, H_GW, Mg and O_GW_new, whose projectors are applied in real space on slabs. Structures were converged on r²SCAN+rVV10's own forces, to 0.03 eV/Å unless a doubt says otherwise, by our optimiser, in which a learned potential only chooses the next point. Each energy is then a single point from a fresh start, with its total moment held at a whole number. Where a closed shell on a slab had orbitals that polarise easily, or a narrow gap, a start with opposed moments was tried too, and a triplet if that won, if the gap was narrow or, in r²SCAN+rVV10, if one atom had filled and empty levels close together. A molecule with a small gap was tried at other total moments. Other methods began from r²SCAN+rVV10's moments, and on a slab kept an open shell's total. The lowest state is given, and that search can miss a lower one. The values in HSE06-D3(BJ), rev-vdW-DF2 and RPBE are such single points on r²SCAN+rVV10's structures, and not those methods' own minima or saddles. RPBE has no dispersion term, so can put a state that dispersion binds, as it does a large adsorbed molecule, far too high. Short launches in RPBE start each run, seed its spins, and print the charges of r²SCAN+rVV10's orbitals, which they then hold still. Their energies and forces, of which VASP can warn, aren't used. HSE06's exact exchange is on VASP's coarser grid (PRECFOCK = Fast), which by an estimate puts about 1% of such cases off by 0.02 to 0.05 eV, or over 10% of a small value.", "search": "Paths were searched with the potential PET-MAD (PET-MAD-S 1.6, learned from r²SCAN without spin), with D3(BJ) added. From 5 choices of reacting atoms it relaxed 98 poses with the bonds half made, tried to climb from 4 of them to saddles, and drove the bonds from 10 other starts, and found 3 paths, repeats included. 4 of the lowest paths were then tried in DFT. The record gives one that runs downhill from the gas if there is one, and otherwise the lowest, preferring those without side reactions. Each saddle has a negative curvature in DFT, and was followed down on both sides. A lower path, or another reaction altogether, may exist. Any barrier between the gas and the path's start wasn't searched for in DFT. Beside those counts, a second search from 24 new starts, with another learned potential, offered DFT two further paths. The lowest product was also sought by a second search, from new starts.", "zero_point_terms": "They are harmonic, from the vibrations of 9 atoms at and around the reacting bonds, with all the others held. DFT's are from central differences of 0.03 Å, which soften the turning of an X–H, so that a free H₂'s or HF's reads up to about 200i cm⁻¹. "}, "known_errors": ["This sort of step hasn't been checked against measurements. Where 17 saddles from the same search were set against experiments, mostly for small molecules on silicon and metals, r²SCAN+rVV10's energy from the gas was off by 0.38 eV on average (70% of their mean size), and too low in 16. These checks, and any counts of repeated searches, are from calculations in our DFT code, another code. The quickest 26 of 28 steps that were searched afresh in both codes had the same sort of outcome, though in one a search found only a part of the path. Their r²SCAN+rVV10 barriers and other energies differed by a mean 0.018 eV (under 2%), and by at most 0.05 eV but for two reaction energies (0.13 and 0.28 eV), whose searches probably found different products. The other 2 weren't compared.", "In a random 44 steps with a whole barrier, a harder search from another seed moved that by a mean 0.04 eV (3%), and lowered no highest saddle by over 0.05 eV, but in two it found only a barrier 0.3 or 0.5 eV (5 or 48%) higher. Of eight with a partial or stray path, it lowered one by 1.05 eV (75% of those barriers' mean). Of 11 with no barrier, it gave a saddle in one. ", "Energies are electronic ones, extrapolated to no smearing, with no zero-point, thermal or entropy terms and no spin–orbit coupling. They hold for this slab and coverage, and the slab's size wasn't varied for this case.", "A surface that earlier steps prepared may not be in its lowest form. "], "doubts": ["Some of these results are doubtful; see the notes after them."], "reacting_bonds": {"mechanism_searched": "The molecule's Br goes to Mg. Its H goes to OH, which leaves as H₂O.", "site_and_mechanism": "over two bonded atoms", "bonds_to_form": ["Mg70–Br99", "O81–H100"], "bonds_to_break": ["Br99–H100"], "bonds_free_to_break_or_stay": ["O81–Mg33", "O81–Mg65", "O81–Mg66", "O81–Mg69", "O81–Mg70"]}, "outcome": "One saddle was found on the path. The step's largest rise is from the path's start to the products apart. Once what leaves is taken away, Br97 moves by 1.9 Å and bonds to Mg77. No path with both motions was calculated, and one may rise higher.", "values": [{"quantity": "barrier", "definition": "The energy of the saddle less that of the path's start.", "eV": {"r²SCAN+rVV10": 1.01, "HSE06-D3(BJ)": 1.0, "rev-vdW-DF2": 0.99, "RPBE": 0.95}, "agreement": "The slab's 3 methods with dispersion span 0.02 eV, or 2% of r²SCAN+rVV10's value.", "zero_point_term_to_add_eV": {"r²SCAN+rVV10": -0.05}}, {"quantity": "saddle's energy from the gas", "definition": "The energy of the saddle less that of the reactants apart. It's negative where the saddle lies below the gas's level.", "eV": {"r²SCAN+rVV10": 0.31, "HSE06-D3(BJ)": 0.24, "rev-vdW-DF2": 0.35, "RPBE": 0.7}, "agreement": "The slab's 3 methods with dispersion agree on the sign, and span 0.11 eV, or 35% of r²SCAN+rVV10's value. RPBE, without dispersion, has the same sign as r²SCAN+rVV10.", "zero_point_term_to_add_eV": {"r²SCAN+rVV10": -0.03}}, {"quantity": "reverse barrier", "definition": "The energy of the saddle less that of the path's end.", "eV": {"r²SCAN+rVV10": 0.03, "HSE06-D3(BJ)": 0.07, "rev-vdW-DF2": 0.02, "RPBE": 0.06}, "agreement": "The slab's 3 methods with dispersion span 0.05 eV.", "zero_point_term_to_add_eV": {"r²SCAN+rVV10": -0.07}}, {"quantity": "largest rise", "definition": "Each method's own largest rise from one state to a later one, between the reactants and the products, among the states that it calculated. In r²SCAN+rVV10 it's from the path's start to the products apart.", "eV": {"r²SCAN+rVV10": 1.26, "HSE06-D3(BJ)": 1.06, "rev-vdW-DF2": 1.2, "RPBE": 0.95}, "agreement": "The slab's 3 methods with dispersion span 0.20 eV, or 16% of r²SCAN+rVV10's value.", "zero_point_term_to_add_eV": {"r²SCAN+rVV10": 0.05}}, {"quantity": "adsorption energy", "definition": "The energy of the path's start less that of the reactants apart. It's negative where the gas binds, before it reacts. Only places near the reacting sites were searched.", "eV": {"r²SCAN+rVV10": -0.7, "HSE06-D3(BJ)": -0.76, "rev-vdW-DF2": -0.64, "RPBE": -0.25}, "agreement": "The slab's 3 methods with dispersion agree on the sign, and span 0.12 eV, or 17% of r²SCAN+rVV10's value. RPBE, without dispersion, has the same sign as r²SCAN+rVV10.", "zero_point_term_to_add_eV": {"r²SCAN+rVV10": 0.02}}, {"quantity": "reaction energy", "definition": "The energy of the products apart less that of the reactants apart. It's negative where the step releases energy. The surface after was relaxed from this path's end, and may not be in its lowest form.", "eV": {"r²SCAN+rVV10": 0.57, "HSE06-D3(BJ)": 0.3, "rev-vdW-DF2": 0.56, "RPBE": 0.49}, "agreement": "The slab's 3 methods with dispersion agree on the sign, and span 0.27 eV, or 47% of r²SCAN+rVV10's value. RPBE, without dispersion, has the same sign as r²SCAN+rVV10.", "zero_point_term_to_add_eV": {"r²SCAN+rVV10": 0.07}}, {"quantity": "reaction energy before anything leaves", "definition": "The energy of the path's end less that of the reactants apart.", "eV": {"r²SCAN+rVV10": 0.28, "HSE06-D3(BJ)": 0.18, "rev-vdW-DF2": 0.33, "RPBE": 0.64}, "agreement": "The slab's 3 methods with dispersion agree on the sign, and span 0.15 eV, or 54% of r²SCAN+rVV10's value. RPBE, without dispersion, has the same sign as r²SCAN+rVV10.", "zero_point_term_to_add_eV": {"r²SCAN+rVV10": 0.04}}, {"quantity": "desorption energy of what leaves", "definition": "The energy of the products apart less that of the path's end. It includes the surface's relaxation afterwards, and no barrier to it was searched for.", "eV": {"r²SCAN+rVV10": 0.28, "HSE06-D3(BJ)": 0.12, "rev-vdW-DF2": 0.23, "RPBE": -0.16}, "agreement": "The slab's 3 methods with dispersion agree on the sign, and span 0.16 eV, or 57% of r²SCAN+rVV10's value. RPBE, without dispersion, has the opposite sign to r²SCAN+rVV10.", "zero_point_term_to_add_eV": {"r²SCAN+rVV10": 0.03}}], "rate_constants": {"about": "log₁₀ of rates in s⁻¹ over one saddle at one site, by harmonic transition-state theory. Each takes its method's energies, and r²SCAN+rVV10's quantum vibrations of the atoms that the zero-point terms cover, with those under 50 cm⁻¹ raised to that. The spread is that of the methods with dispersion. It isn't the whole error, since tunnelling, other paths, anharmonic motion and the other atoms' entropy are left out. None is given where a barrier is too low for the theory, or from a molecule that the method binds by under 3kT. They haven't been checked against measurements, and aren't rates of growth or etching.", "tables": [{"of": "From the gas over the saddle. It's for a free site and an ideal gas at 1 Torr, and holds while adsorbed molecules mostly desorb again. None is given where they would mostly fill the site. The products lie above this saddle, so the whole step can be far slower.", "rates": [{"celsius": 250, "log10_per_second": {"r²SCAN+rVV10": 0.0, "HSE06-D3(BJ)": 0.7, "rev-vdW-DF2": -0.3, "RPBE": -3.7}, "spread_in_decades": 1.0}, {"celsius": 600, "log10_per_second": {"r²SCAN+rVV10": 1.3, "HSE06-D3(BJ)": 1.7, "rev-vdW-DF2": 1.1, "RPBE": -0.9}, "spread_in_decades": 0.6}]}, {"of": "From the path's start over the saddle. The molecule can desorb instead, so this doesn't rank gases by how readily they react. The products lie above this saddle, so the whole step can be far slower.", "rates": [{"celsius": 25, "log10_per_second": {"r²SCAN+rVV10": -3.5, "HSE06-D3(BJ)": -3.4, "rev-vdW-DF2": -3.2, "RPBE": -2.5}, "spread_in_decades": 0.3}, {"celsius": 250, "log10_per_second": {"r²SCAN+rVV10": 3.6, "HSE06-D3(BJ)": 3.7, "rev-vdW-DF2": 3.8, "RPBE": 4.2}, "spread_in_decades": 0.2}, {"celsius": 600, "log10_per_second": {"r²SCAN+rVV10": 7.4, "HSE06-D3(BJ)": 7.4, "rev-vdW-DF2": 7.5, "RPBE": 7.7}, "spread_in_decades": 0.1}]}]}, "notes": ["A separate search over sites and conformers found no product of this equation alone that lies more than 0.05 eV below this path's."], "states": {"about": "All of these are r²SCAN+rVV10's, unless a key names another method. An atom's number is its place in the cell, and a bonded neighbour is any atom within about 1.3 times the sum of the covalent radii, which at a saddle can be a mere contact. Energies count from the surface before the step, with any arriving gas far away. An imaginary wavenumber is from DFT's curvature along a direction that the optimiser's model gave, so its size is roughly a lower limit. Stiff vibrations are the harmonic ones above 1300 cm⁻¹, of the atoms around the reacting bonds alone. A slab's gap and edges are those of the whole thin slab at its k-points, surface states and underside included, so they aren't the material's own. Where a molecule has no bound empty level, its LUMO is a state of its box. The dipole is the whole cell's, and is positive where its positive end is on top. Bader's charges are from VASP's smooth valence density, in basins that critic2 found, and in tests lay up to 0.23 e from those of our DFT code (about 6% of Si's, and 10% of H's). ", "in_order": [{"state": "the surface before the step", "is": "a minimum", "lengths_Å": {"O81–Mg33": 2.23, "O81–Mg65": 2.33, "O81–Mg66": 2.2, "O81–Mg69": 2.2, "O81–Mg70": 2.1}, "stiff_vibrations_per_cm": [2912], "bonded_neighbours_Å": {"Mg33": "O49 2.07, O17 2.08, O50 2.08, O53 2.08, O54 2.10, O81 2.23", "Mg65": "O96 2.01, O84 2.12, O93 2.12, O49 2.22, O81 2.33, Br97 2.68", "Mg66": "O94 2.02, O50 2.07, O93 2.08, O82 2.10, O81 2.20", "Mg69": "O88 2.02, O53 2.07, O84 2.08, O85 2.10, O81 2.20", "Mg70": "O86 2.02, O54 2.06, O82 2.10, O81 2.10, O85 2.10", "O81": "H98 1.01, Mg70 2.10, Mg66 2.20, Mg69 2.20, Mg33 2.23, Mg65 2.33"}, "bader_charges_e": {"Mg33": 1.67, "Mg65": 1.68, "Mg66": 1.68, "Mg69": 1.68, "Mg70": 1.67, "O81": -1.58}, "gap_eV": {"r²SCAN+rVV10": 3.88, "HSE06-D3(BJ)": 4.47}, "band_edges_from_the_vacuum_eV": {"r²SCAN+rVV10": {"highest_filled": -6.17, "lowest_empty": -2.29}, "HSE06-D3(BJ)": {"highest_filled": -6.67, "lowest_empty": -2.19}}, "dipole_e_Å": -0.78}, {"state": "the arriving gas", "is": "a molecule of HBr", "lengths_Å": {"Br99–H100": 1.42}, "stiff_vibrations_per_cm": [2650], "bonded_neighbours_Å": {"Br99": "H100 1.42", "H100": "Br99 1.42"}, "bader_charges_e": {"Br99": -0.13, "H100": 0.13}, "homo_lumo_gap_eV": {"r²SCAN+rVV10": 6.77, "HSE06-D3(BJ)": 7.31}}, {"state": "the path's start", "is": "a minimum", "energy_eV": -0.7, "lengths_Å": {"Mg70–Br99": 2.86, "O81–H100": 2.93, "Br99–H100": 1.56, "O81–Mg33": 2.25, "O81–Mg65": 2.26, "O81–Mg66": 2.21, "O81–Mg69": 2.21, "O81–Mg70": 2.16}, "stiff_vibrations_per_cm": [1374, 3281], "bonded_neighbours_Å": {"Mg33": "O17 2.07, O49 2.08, O54 2.08, O50 2.08, O53 2.08, O81 2.25", "Mg65": "O96 2.01, O93 2.11, O84 2.11, O49 2.15, O81 2.26, Br97 2.87", "Mg66": "O94 2.02, O50 2.06, O82 2.09, O93 2.09, O81 2.21", "Mg69": "O88 2.02, O53 2.06, O85 2.09, O84 2.09, O81 2.21", "Mg70": "O86 2.02, O82 2.12, O85 2.12, O54 2.15, O81 2.16, Br99 2.86", "O81": "H98 0.99, Mg70 2.16, Mg69 2.21, Mg66 2.21, Mg33 2.25, Mg65 2.26", "Br99": "H100 1.56, Mg70 2.86", "H100": "Br99 1.56"}, "bader_charges_e": {"Mg33": 1.67, "Mg65": 1.68, "Mg66": 1.68, "Mg69": 1.68, "Mg70": 1.68, "O81": -1.57, "Br99": -0.44, "H100": 0.25, "sum over the atoms from the gas": -0.18}, "gap_eV": {"r²SCAN+rVV10": 4.16, "HSE06-D3(BJ)": 4.95}, "dipole_e_Å": -0.8}, {"state": "the saddle", "is": "a saddle", "energy_eV": 0.31, "lengths_Å": {"Mg70–Br99": 2.72, "O81–H100": 1.26, "Br99–H100": 1.68, "O81–Mg33": 2.87, "O81–Mg65": 2.47, "O81–Mg66": 2.27, "O81–Mg69": 2.31, "O81–Mg70": 2.31}, "angles_deg": {"H100–Br99–Mg70": 51, "O81–Mg70–Br99": 71, "Br99–H100–O81": 174, "Mg33–O81–H100": 141, "Mg65–O81–H100": 143, "Mg66–O81–H100": 101, "Mg69–O81–H100": 106, "Mg70–O81–H100": 64}, "imaginary_wavenumber_per_cm": 483, "stiff_vibrations_per_cm": [1581, 2313], "bonded_neighbours_Å": {"Mg33": "O17 2.01, O50 2.06, O53 2.06, O49 2.07, O54 2.07", "Mg65": "O96 1.96, O93 2.11, O84 2.11, O49 2.20, O81 2.47, Br97 2.62", "Mg66": "O94 2.01, O93 2.09, O82 2.09, O50 2.09, O81 2.27", "Mg69": "O88 2.01, O84 2.09, O85 2.09, O53 2.09, O81 2.31", "Mg70": "O86 1.97, O85 2.10, O82 2.11, O54 2.15, O81 2.31, H100 2.10, Br99 2.72", "O81": "H98 1.05, Mg66 2.27, Mg70 2.31, Mg69 2.31, Mg65 2.47", "Br99": "H100 1.68, Mg70 2.72", "H100": "Br99 1.68, Mg70 2.10"}, "bader_charges_e": {"Mg33": 1.66, "Mg65": 1.67, "Mg66": 1.68, "Mg69": 1.68, "Mg70": 1.67, "O81": -1.45, "Br99": -0.57, "H100": 0.41}, "gap_eV": {"r²SCAN+rVV10": 3.74, "HSE06-D3(BJ)": 4.32}, "dipole_e_Å": -1.18}, {"state": "the path's end", "is": "a minimum", "energy_eV": 0.28, "lengths_Å": {"Mg70–Br99": 2.63, "O81–H100": 1.08, "Br99–H100": 1.89, "O81–Mg33": 3.0, "O81–Mg65": 2.44, "O81–Mg66": 2.34, "O81–Mg69": 2.34, "O81–Mg70": 2.44}, "stiff_vibrations_per_cm": [1621, 1643, 2157], "bonded_neighbours_Å": {"Mg33": "O17 2.00, O50 2.06, O53 2.06, O54 2.07, O49 2.07", "Mg65": "O96 1.96, O93 2.11, O84 2.11, O49 2.19, O81 2.44, Br97 2.63", "Mg66": "O94 2.00, O82 2.09, O93 2.09, O50 2.10, O81 2.34", "Mg69": "O88 2.00, O84 2.09, O85 2.09, O53 2.10, O81 2.34", "Mg70": "O86 1.96, O85 2.11, O82 2.11, O54 2.19, O81 2.44, Br99 2.63", "O81": "H98 1.08, H100 1.08, Mg66 2.34, Mg69 2.34, Mg70 2.44, Mg65 2.44", "Br99": "Mg70 2.63", "H100": "O81 1.08"}, "bader_charges_e": {"Mg33": 1.66, "Mg65": 1.67, "Mg66": 1.68, "Mg69": 1.68, "Mg70": 1.67, "O81": -1.45, "Br99": -0.72, "H100": 0.55}, "gap_eV": {"r²SCAN+rVV10": 3.8, "HSE06-D3(BJ)": 4.41}, "dipole_e_Å": -1.3}, {"state": "the surface after the step", "is": "a minimum", "lengths_Å": {"Mg70–Br99": 2.67}, "bonded_neighbours_Å": {"Mg33": "O17 1.99, O49 2.04, O50 2.06, O53 2.07, O54 2.09", "Mg65": "O96 1.95, O93 2.09, O84 2.18, O49 2.37, Br99 2.72, Br97 2.91", "Mg66": "O94 1.96, O93 2.04, O50 2.09, O82 2.11, Br99 2.73", "Mg69": "O88 1.96, O53 2.08, O84 2.09, O85 2.11, Br99 2.70", "Mg70": "O86 1.96, O54 2.08, O85 2.09, O82 2.10, Br99 2.67", "Br99": "Mg70 2.67, Mg69 2.70, Mg65 2.72, Mg66 2.73"}, "bader_charges_e": {"Mg33": 1.65, "Mg65": 1.68, "Mg66": 1.66, "Mg69": 1.67, "Mg70": 1.66, "Br99": -0.86}, "gap_eV": {"r²SCAN+rVV10": 3.16, "HSE06-D3(BJ)": 3.77}, "band_edges_from_the_vacuum_eV": {"r²SCAN+rVV10": {"highest_filled": -5.76, "lowest_empty": -2.6}, "HSE06-D3(BJ)": {"highest_filled": -6.27, "lowest_empty": -2.5}}, "dipole_e_Å": -1.02, "other_bonds_since_the_reactants": "Mg65–Br99, Mg66–Br99, Mg69–Br99 and Mg77–Br97 formed"}, {"state": "the leaving gas", "is": "a molecule of H₂O", "lengths_Å": {"O81–H100": 0.96}, "stiff_vibrations_per_cm": [1632, 3775, 3878], "bonded_neighbours_Å": {"O81": "H100 0.96, H98 0.96", "H100": "O81 0.96"}, "bader_charges_e": {"O81": -1.24, "H100": 0.62}, "homo_lumo_gap_eV": {"r²SCAN+rVV10": 7.21, "HSE06-D3(BJ)": 7.96}}]}, "structures": {"about": "Positions in Å of the reacting groups and the atoms that hold them, with the vacuum along +z. The minima and saddles are r²SCAN+rVV10's. The slab is periodic in its plane, so two bonded atoms may be printed a cell apart.", "the path's start": "O17 1.46 1.48 6.00; Mg33 1.46 1.48 8.07; O49 -0.01 0.01 8.14; O50 -0.01 2.95 8.13; O53 2.94 0.00 8.13; O54 2.93 2.94 8.15; Mg65 -0.10 -0.09 10.29; Mg66 -0.09 3.04 10.18; Mg69 3.03 -0.08 10.18; Mg70 3.02 3.03 10.29; O81 1.50 1.51 10.32; O82 1.45 4.44 10.21; O84 1.48 -1.48 10.21; O85 4.43 1.46 10.21; O86 4.45 4.46 10.22; O88 4.45 -1.51 10.22; O93 -1.49 1.49 10.20; O94 -1.52 4.46 10.22; O96 -1.52 -1.51 10.22; Br97 0.43 0.47 13.05; H98 1.34 1.36 11.28; Br99 2.91 2.91 13.15; H100 1.80 1.81 13.22", "the saddle": "O17 1.46 1.48 6.00; Mg33 1.46 1.47 8.01; O49 0.00 0.02 8.16; O50 0.01 2.93 8.15; O53 2.92 0.03 8.15; O54 2.92 2.93 8.16; Mg65 -0.18 -0.17 10.35; Mg66 -0.09 3.03 10.24; Mg69 3.02 -0.08 10.24; Mg70 3.10 3.11 10.30; O81 1.51 1.54 10.88; O82 1.46 4.43 10.20; O84 1.47 -1.47 10.19; O85 4.42 1.48 10.21; O86 4.49 4.50 10.18; O88 4.44 -1.50 10.23; O93 -1.49 1.48 10.20; O94 -1.51 4.45 10.23; O96 -1.57 -1.55 10.17; Br97 0.06 -0.09 12.95; H98 1.04 1.00 11.66; Br99 2.87 3.04 13.00; H100 2.05 2.16 11.84", "the path's end": "O17 1.46 1.48 6.00; Mg33 1.46 1.48 8.00; O49 0.01 0.02 8.17; O50 0.01 2.92 8.16; O53 2.91 0.03 8.16; O54 2.92 2.93 8.17; Mg65 -0.19 -0.18 10.34; Mg66 -0.10 3.04 10.25; Mg69 3.03 -0.09 10.25; Mg70 3.12 3.13 10.34; O81 1.46 1.48 11.00; O82 1.46 4.42 10.20; O84 1.47 -1.47 10.20; O85 4.41 1.47 10.20; O86 4.50 4.51 10.16; O88 4.44 -1.50 10.23; O93 -1.48 1.48 10.20; O94 -1.51 4.45 10.23; O96 -1.57 -1.56 10.16; Br97 -0.07 -0.13 12.97; H98 0.94 0.92 11.77; Br99 3.00 3.08 12.97; H100 1.99 2.03 11.77"}, "notes_on_the_results": {"doubts": ["One of the potential's lowest adsorbed complexes reacted as DFT relaxed it, by this step or another, so there may be a way with no barrier."]}, "run_times": ["search for the lowest product with the learned potential PET-MAD and D3(BJ), 2 runs (98 to 100 atoms): 188 to 265 s each on 16 vCPUs (AMD EPYC).", "r²SCAN+rVV10 relaxation in VASP, with the learned potential PET-MAD choosing the steps, 2 runs (96 to 98 atoms): 263 to 367 s each on 16 vCPUs (Intel Xeon).", "r²SCAN+rVV10 single point in VASP, after a rough start in RPBE, 13 runs (96 to 100 atoms): 207 to 571 s each on 32 vCPUs (AMD EPYC).", "r²SCAN+rVV10 relaxation of a molecule in VASP, with the learned potential PET-MAD choosing the steps, 2 runs (2 to 3 atoms): 61 to 135 s each on 8 vCPUs (AMD EPYC).", "r²SCAN+rVV10 single point of a molecule in VASP, after a rough start in RPBE, 2 runs (2 to 3 atoms): 95 to 166 s each on 8 vCPUs (AMD EPYC).", "relaxations with the learned potential PET-MAD and D3(BJ), 2 runs (97 to 98 atoms): 116 to 152 s each on 8 vCPUs (AMD EPYC, Intel Xeon).", "search for the step's paths with the learned potential PET-MAD and D3(BJ) (100 atoms): 1,450 s on 16 vCPUs (AMD EPYC).", "starts for a second search with the learned potential PET-MAD and D3(BJ) (100 atoms): 389 s on 8 vCPUs (AMD EPYC).", "searches for saddles and their ends with a learned potential, and not DFT (100 atoms): 33 s on one shared H100.", "single points on a second search's paths with the learned potential PET-MAD and D3(BJ) (100 atoms): 106 s on 4 vCPUs (AMD EPYC).", "r²SCAN+rVV10 relaxation in VASP, with the learned potential PET-MAD choosing the steps, 8 runs (97 to 100 atoms): 188 to 651 s each on 32 vCPUs (AMD EPYC, Intel Xeon).", "r²SCAN+rVV10 search for saddles and their ends in VASP, with the learned potential PET-MAD choosing the steps (100 atoms): 4,689 s on 32 vCPUs (AMD EPYC).", "first guesses at the step's saddles with the learned potential PET-MAD and D3(BJ) (100 atoms): 143 s on 16 vCPUs (Intel Xeon).", "relaxations with a learned potential, and not DFT (97 atoms): 22 s on one shared H100.", "checks of the proposed structures with the learned potential PET-MAD and D3(BJ) (100 atoms): 34 s on 8 vCPUs (Intel Xeon).", "rev-vdW-DF2 single point of a molecule in VASP, after a rough start in RPBE, 2 runs (2 to 3 atoms): 32 to 38 s each on 8 vCPUs (AMD EPYC, Intel Xeon).", "RPBE single point of a molecule in VASP, after a rough start in RPBE, 2 runs (2 to 3 atoms): 15 to 21 s each on 8 vCPUs (AMD EPYC, Intel Xeon).", "HSE06-D3(BJ) single point of a molecule in VASP, after a rough start in RPBE, 2 runs (2 to 3 atoms): 22 to 23 s each on 8 vCPUs (AMD EPYC, Intel Xeon).", "rev-vdW-DF2 single point in VASP, after a rough start in RPBE, 5 runs (97 to 100 atoms): 139 to 286 s each on 16 vCPUs (AMD EPYC).", "RPBE single point in VASP, after a rough start in RPBE, 5 runs (97 to 100 atoms): 122 to 131 s each on 16 vCPUs (AMD EPYC, Intel Xeon).", "HSE06-D3(BJ) single point in VASP, after a rough start in RPBE, 5 runs (97 to 100 atoms): 213 to 438 s each on 32 vCPUs (AMD EPYC).", "r²SCAN+rVV10 force constants by finite differences in VASP, 5 runs (97 to 100 atoms): 2,166 to 3,567 s each on 32 vCPUs (AMD EPYC).", "r²SCAN+rVV10 force constants by finite differences in VASP, 2 runs (2 to 3 atoms): 238 to 393 s each on 8 vCPUs (AMD EPYC, Intel Xeon)."]}